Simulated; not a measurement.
{"formula": "CeB2C2", "space_group": "P4/mbm", "property": "relaxed structure and formation energy", "method": {"name": "r²SCAN", "program": "dft", "known_error": "On alloys and other crystals with few anions or none in our tests, it missed measured formation enthalpies by 0.05 eV per atom and volumes by 1.5% on average."}, "notes": ["A learned potential took the relaxation's first steps, and DFT finished it. No distortion of lower symmetry was looked for, except any that an order of spins or orbitals brings, so the crystal may be unstable against one.", "The hull is built from a list of measured and predicted phases of these elements, in the same method. Most of those were relaxed by a learned potential and then loosely by DFT, which in a few left the potential's cell as it was.", "The states at the Fermi level are averaged over about 0.1 eV.", "The formation energy is relative to fcc Ce, α-rhombohedral B and graphite.", "r²SCAN leaves the 4f electron of trivalent Ce at the Fermi level, which can make an insulator a metal. A partly filled 4f shell has several states in r²SCAN, and a calculation can end in one that is up to 0.1 eV per atom above the lowest.", "r²SCAN can give a metal moments that are too large, or that the real one lacks, and can choose the wrong order.", "The moment on Ce is the spin alone, without the orbital moment, which opposes the spin and is usually larger."], "caution": "Some of these results are doubtful; see the notes after them.", "structure": {"cell": {"a": 5.375, "c": 3.84}, "sites": [["Ce", "2a", 0, 0, 0], ["B", "4h", 0.1372, 0.6372, 0.5], ["C", "4h", 0.3385, 0.8385, 0.5]], "relaxed_in": "r²SCAN", "before_relaxation": {"source": "a measured one from the Crystallography Open Database", "space_group": "P4/mbm", "cell": {"a": 5.396, "c": 3.844}, "sites": [["Ce", "2a", 0, 0, 0], ["B", "4h", 0.139, 0.639, 0.5], ["C", "4h", 0.34, 0.84, 0.5]]}}, "values": {"formation_energy_eV_per_atom": -0.52, "energy_above_hull_meV_per_atom": 0, "cohesive_energy_eV_per_atom": 6.84, "band_gap_eV": 0.0, "states_at_fermi_level_per_eV_per_atom": 0.36, "unenhanced_sommerfeld_coefficient_mJ_per_K2_per_mol_of_atoms": 0.86, "density_g_per_cm3": 5.56, "volume_Å3_per_atom": 11.09, "magnetic_order": "antiferromagnetic", "kind_of_order_is_decided_in_this_method": false, "net_moment_μB_per_formula_unit": 0.0, "dimensions_of_bonding": 3, "is_polar": false, "nearest_neighbours_Å": {"B–C": 1.53, "Ce–C": 2.78}, "neighbours": {"Ce": "8 C at 2.78 Å and 8 B at 2.83 Å", "B": "3 C (1 at 1.53 and 2 at 1.61 Å), 1 B at 2.09 Å and 4 Ce at 2.83 Å", "C": "3 B (1 at 1.53 and 2 at 1.61 Å) and 4 Ce at 2.78 Å"}, "shortest_distances_of_other_pairs_Å": {"Ce–Ce": 3.8}, "lowest_mixture_of_other_formulas": [{"formula": "CeB2C", "space_group": "R-3m", "share_of_atoms": 0.8, "formation_energy_eV_per_atom": -0.599, "structure_is_from": "the Materials Project"}, {"formula": "C", "share_of_atoms": 0.2}], "energy_above_that_mixture_meV_per_atom": -41}, "measured": ["Measured at an unlisted temperature: a = 5.396 Å and c = 3.844 Å (Onimaru et al., Journal of the Physical Society of Japan 68, 2287, 1999; COD 1521691). The relaxed volume is 0.9% smaller. In the measured cell, the relaxed fractional coordinates put every atom within 0.02 Å of its measured place.", "The measured magnetic order is antiferromagnetic, sinusoidally modulated, k = (0.167, 0.167, 0.114), at 4.7 K, by neutron diffraction, on a powder (Nakanowatari et al., arXiv:0710.1698, 2007).", "The measured Néel temperature is 7.3 K, by heat capacity and magnetisation (quoted by Nakanowatari et al., arXiv:0710.1698, 2007).", "The measured direction of the moments is along [110], at 4.7 K, by neutron diffraction, on a powder (Nakanowatari et al., arXiv:0710.1698, 2007).", "A real order can be non-collinear, or repeat over a longer distance than any of the few arrangements that are calculated.", "Measured: volume 11.22 Å³/atom (diffraction)."], "notes_on_the_results": {"notes": ["Through its 8 C, Ce shares faces with 2 Ce, edges with 4 Ce and 8 B, and corners with 8 Ce and 8 B. Through its 3 C, B shares edges with 4 Ce and 1 B, and corners with 4 Ce and 4 B (B–C–B 140°).", "Learned potentials relaxed some other structures of this formula and put them higher, and DFT didn't calculate them. The nearest is in space group P4_2/mmc, and is estimated to lie about 130 meV per atom higher.", "The relaxed crystal is itself among the listed phases, one from the Materials Project, and the Materials Project or the COD lists a sample in its space group.", "The magnetic order is undecided, since the lowest states are too close to rank with confidence."]}, "run_times": {"relaxation_and_ground_state": ["r²SCAN single point, 6 runs (10 atoms): from 9 s (384 k-points, light settings) to 52 s (784 k-points, spin-polarised) on 4 vCPUs (AMD EPYC), summing to 2.7 min.", "r²SCAN single point, 14 runs (spin-polarised): from 12 s (20 atoms, 192 k-points, light settings) to 25 min (40 atoms, 256 k-points) on 16 vCPUs (AMD EPYC), summing to 43 min.", "r²SCAN relaxation, 2 runs (spin-polarised): 36 s (10 atoms, 350 k-points, 6 steps) and 17 min (40 atoms, 256 k-points, 5 steps) on 16 vCPUs (AMD EPYC).", "r²SCAN relaxation, 2 runs (40 atoms, spin-polarised, 6 steps): 12 min (96 k-points) and 63 min (256 k-points) on 32 vCPUs (AMD EPYC).", "r²SCAN relaxation, with its SCF unconverged, 2 runs (40 atoms, spin-polarised): 2.4 min (96 k-points) and 13 min (256 k-points) on 16 vCPUs (AMD EPYC).", "r²SCAN single point with band energies (10 atoms, 784 k-points, bands at 940 k-points, spin-polarised): 2.1 min on 16 vCPUs (AMD EPYC).", "Together these used 61 vCPU-hours."]}}